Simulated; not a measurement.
{"formula": "HgZn3Te4", "space_group": "Pmn2_1", "property": "point defect", "of": {"defect": "interstitial H"}, "method": {"name": "r²SCAN+rVV10 supercell at one k-point, searched from several starting structures in PBEsol, corrected for its size, and set against HSE06's band edges", "program": "VASP 6.6.1, with our DFT code for the band edges and the permittivity, and pydefect 0.10.1 for the correction", "known_error": "Hydrogen's levels were 0.07 eV from measured ones on average in eight semiconductors; formation energies were 0.5 eV off for Schottky and Frenkel pairs, nearly all in halides, and a like calculation of neutral oxygen vacancies was 0.8 eV off."}, "notes": ["Charges from +1 to −1 were calculated, in a supercell of 48 atoms whose images lie 10.4 Å apart. There, at one mean-value k-point, away from Γ, VASP relaxed eleven defect structures with PBEsol, and then, with r²SCAN+rVV10, the best at each charge that the defect held. A relaxation stops, often at its first step in the second functional, once it is predicted to gain under 4 meV more in the first or 8 meV in the second, and that gain is counted. One that runs out of steps may have up to 50 meV left. The size correction (after Kumagai and Oba) uses a static permittivity of 11.6 to 12.3 by axis.", "H₂ is taken as no richer than at 1000 K and 1 bar, and all else is at 0 K.", "Only its likeliest places were calculated, so a lower one may have been missed. Only the nearest neighbours are listed, so longer bonds may be left out.", "The remaining notes are on the crystal's structure and ground state.", "Without spin–orbit coupling, a narrow gap in r²SCAN+rVV10 of a compound of Sb, Te, Hg or Tl can be too wide as well as too narrow.", "With spin–orbit coupling a gap in r²SCAN+rVV10 is usually too narrow, so it needn't be nearer the real one than the gap without."], "caution": "Some of these results are doubtful; see the notes after them.", "structure": {"cell": {"a": 8.719, "b": 7.549, "c": 7.193}, "sites": [["Hg", "2a", 0, 0.1658, 0], ["Zn", "2a", 0, 0.8273, 0.4953], ["Zn", "4b", 0.2496, 0.335, 0.4935], ["Te", "2a", 0, 0.1617, 0.3906], ["Te", "2a", 0, 0.8155, 0.8617], ["Te", "4b", 0.2388, 0.6594, 0.3604]], "relaxed_in": "r²SCAN+rVV10", "starting_structure": "a calculated one from the Alexandria database"}, "values": {"host_band_gap_eV": 1.64, "stable_charges": [1, -1], "transition_levels": [{"charges": "+1/-1", "above_valence_band_eV": 0.81, "below_conduction_band_eV": 0.83}], "formation_energy_with_fermi_level_at_valence_band_top_eV": {"+1": 1.34, "0": 2.63, "-1": 2.97}, "formation_energy_with_fermi_level_in_mid_gap_eV": 2.15, "growth_for_these_energies": {"favours_the_defect": "most", "chemical_potentials_from_elements_at_0_K_eV": {"H": -0.71}, "in_equilibrium_with": ["H₂ gas at 1000 K and 1 bar"]}, "capture_of_a_carrier": {"charge_before": 0, "captures": "hole", "zero_phonon_line_eV": 1.29, "relaxation_energy_eV": 0.63, "mean_phonon_energy_meV": 137, "huang_rhys_factor": null, "classical_barrier_to_nonradiative_capture_eV": 0.18, "emission_peak_if_radiative_eV": null, "emission_width_at_300_K_eV": null}}, "ground_state": {"method": "r²SCAN+rVV10", "program": "our DFT code", "energy_above_hull_meV_per_atom": 9, "magnetic_order": "none"}, "notes_on_the_results": {"notes": ["Aligned by the mean electrostatic potential, HSE06's valence-band top lies 0.24 eV below r²SCAN+rVV10's, and its conduction-band bottom 0.23 eV above r²SCAN+rVV10's, whose gap is 1.18 eV with the supercell's settings. These values leave out spin–orbit coupling, which narrows the ground state's gap by 0.25 eV. Unless it is said below, a deep level stays put while those edges move, so its depth changes by that edge's shift.", "The level (+1/−1) takes more than one electron at once (negative U), and there the charge 0 lies 0.48 eV higher.", "At a charge of +1, it has 1 Te at 1.69 Å and 1 Zn at 2.04 Å. At a charge of −1, it has 1 Zn at 1.59 Å, and one Zn atom has moved 1.3 Å towards it.", "At a charge of 0 the defect can capture a hole from the valence-band top, which frees 1.29 eV. The atoms then move, by 5.4 amu^½ Å in mass-weighted distance, and give 0.63 eV to phonons, so the emission peaks at 0.67 eV. Of that relaxation, 0.05 eV is the correction for the cell's size, mostly for the ions' polarisation beyond it. The motion and its forces are only those within the cell. By the forces that set off that motion, the phonons' mean energy is 137 meV, and so the Huang–Rhys factor is 4.6. That makes the band 0.69 eV wide at half its height in the cold, and 0.69 eV at 300 K. The two states' parabolas cross 0.18 eV up, which is the classical barrier to capture without light. Any error in HSE06's gap passes into these energies. This capture is at the level (+1/0), 1.29 eV above the valence-band top and 0.35 eV below the conduction-band bottom. That isn't among the levels above, since the state at a charge of 0 misses being stable by 0.48 eV where it comes nearest. In that state, with one unpaired electron and 62% of the atoms' spin on one Te and one Zn, it has 1 Zn at 1.60 Å. Stiff modes rule the phonons' mean energy, and far softer ones the atoms' motion, so that Huang–Rhys factor can't be trusted. By these energies so much of what the capture frees goes to phonons that it would hardly give light, so its peak and width are only for information. In our tests in GaN, this method's emission peaks were 0.15 to 0.9 eV too low.", "These further numbers aren't settled. At a charge of 0 the search for a trapped hole found one that is bound by 0.38 eV, but only 25% of it lies on its leading atom. The distortion that traps the hole costs 0.73 eV, so that its light would peak at 0.54 eV."]}, "run_times": {"this_property": ["Our DFT code, r²SCAN single point, 2 runs (16 atoms): 12 s (24 k-points) and 52 s (96 k-points) on 4 vCPUs.", "Our DFT code, r²SCAN single point with band energies (16 atoms, 24 k-points, bands at 54 k-points): 18 s on 16 vCPUs (AMD EPYC).", "Our DFT code, r²SCAN single point with band energies, 2 runs (16 atoms): 21 s (54 k-points, bands at 4 k-points) and 34 s (24 k-points, bands at 9 k-points) on 4 vCPUs.", "Our DFT code, HSE06 single point with band energies (16 atoms, 36 k-points, bands at 2 k-points): 2.8 min on 32 vCPUs (AMD EPYC).", "Our DFT code, r²SCAN DFPT Γ-point phonons, permittivity and Born charges with their ground state (16 atoms, 48 k-points, 180-point k-mesh for the density and further k-points of its own for the field's response): 13 min on 16 vCPUs (Intel Xeon).", "pydefect, finite-size charge corrections, 18 runs: 2 to 5 s each on 4 vCPUs (AMD EPYC), summing to 54 s.", "Its runs, timed or not, include those on the perfect crystal, and any on an element, but not those behind its hull of competing phases."]}}